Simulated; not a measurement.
{"formula": "K2NaInAs2", "space_group": "Ibam", "property": "electronic permittivity and Born charges", "method": {"name": "HSE06 perturbation theory, with the ions held, on the structure from r²SCAN+rVV10", "program": "dft", "known_error": "In our tests of HSE06 on 19 crystals without moments, the electronic permittivity was typically 2% from the measured one, and at worst 35% too low."}, "notes": ["The indices and the reflectance, at normal incidence, hold well below the gap and above the vibrations, and the polarisability is by Clausius and Mossotti's relation. A single permittivity is a mean over directions, and the single index and the reflectance follow from the mean electronic permittivity. The principal indices are listed lowest first, and the birefringence is their spread.", "Tensors have x along a and y in the plane of a and b, and a Born tensor is that of the atom at its site's listed position, with a row for each direction of the field.", "The structure's stability wasn't tested in HSE06.", "The remaining notes are on the crystal's structure and ground state.", "A real form can lie above another if it is made at high pressure or temperature. DFT can also misrank two forms, as r²SCAN puts rutile above anatase, and hcp Co above bcc.", "The gap in r²SCAN+rVV10 is typically 20 to 30% too narrow, by our tests."], "caution": "Some of these results are doubtful; see the notes after them.", "values": {"electronic_permittivity": 6.47, "refractive_index": 2.54, "principal_refractive_indices": [2.345, 2.501, 2.768], "birefringence": 0.423, "reflectance_below_the_gap": 0.19, "electronic_polarisability_Å3_per_formula_unit": 26.6, "electronic_permittivity_tensor": [[6.26, 0, 0], [0, 5.5, 0], [0, 0, 7.66]], "born_charges_e": [{"site": "K", "mean": 1.17, "tensor": [[1.03, -0.26, 0], [-0.05, 1.37, 0], [0, 0, 1.1]]}, {"site": "Na", "mean": 0.81, "tensor": [[1.34, 0, 0], [0, 0.23, 0], [0, 0, 0.85]]}, {"site": "In", "mean": 2.07, "tensor": [[1.6, 0, 0], [0, 1.06, 0], [0, 0, 3.56]]}, {"site": "As", "mean": -2.61, "tensor": [[-2.5, 0.64, 0], [0.5, -2.01, 0], [0, 0, -3.31]]}]}, "structure": {"cell": {"a": 6.72, "b": 15.215, "c": 6.738}, "sites": [["K", "8j", 0.2385, 0.175, 0], ["Na", "4a", 0, 0, 0.25], ["In", "4b", 0.5, 0, 0.25], ["As", "8j", 0.2192, 0.398, 0]], "relaxed_in": "r²SCAN+rVV10", "starting_structure": "a measured one from the Crystallography Open Database"}, "ground_state": {"method": "r²SCAN+rVV10", "program": "dft", "energy_above_hull_meV_per_atom": 9, "magnetic_order": "none"}, "notes_on_the_results": {"notes": ["Those differ slightly, which adds to the error of any difference between the runs, and can by itself fail a check.", "The field's k-mesh was a little too coarse. So HSE06's response is corrected by two thirds of the change that r²SCAN shows from that mesh to a converged one, since HSE06's electronic permittivity changed by about that share in our tests. Uncorrected, the mean electronic permittivity is 6.32.", "Where the gap without exact exchange is narrow or closed, as it is here, HSE06's electronic permittivity can be far off.", "The remaining notes are on the crystal's structure and ground state.", "The crystal lies 9 meV per atom above another structure of this formula, one built by analogy with a form of K₂LiInAs₂, in space group Cmce."]}, "run_times": {"this_property": ["HSE06 single point (12 atoms, 32 k-points): 19 s on 16 vCPUs (AMD EPYC).", "HSE06 DFPT permittivity and Born charges with their ground state (12 atoms, 32 k-points): 22 min on 32 vCPUs (AMD EPYC).", "r²SCAN DFPT permittivity and Born charges with their ground state (12 atoms, 32 k-points): 2.2 min on 16 vCPUs (AMD EPYC).", "r²SCAN DFPT permittivity and Born charges with their ground state (12 atoms, 64 k-points, 432-point k-mesh for the density and further k-points of its own for the field's response): 2.0 min on 16 vCPUs (AMD EPYC).", "Together these used 13 vCPU-hours."]}}